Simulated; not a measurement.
{"formula": "Bi3SbO7", "space_group": "P-1", "property": "point defect", "of": {"defect": "interstitial Sb"}, "method": {"name": "r²SCAN supercell at one k-point, searched from several starting structures in PBEsol, corrected for its size, and set against HSE06's band edges", "program": "VASP 6.6.1, with our DFT code for the band edges and the permittivity, and pydefect 0.10.1 for the correction"}, "notes": ["Charges from +3 to +1 were calculated, in a supercell of 66 atoms whose images lie 10.0 Å apart. There, at one mean-value k-point, away from Γ, VASP relaxed twelve defect structures with PBEsol, and then, with r²SCAN, the best at each charge that the defect held. A relaxation stops, often at its first step in the second functional, once it is predicted to gain under 4 meV more in the first or 8 meV in the second, and that gain is counted. One that runs out of steps may have up to 50 meV left. The size correction (after Kumagai and Oba) uses a static permittivity of 18 to 54 by axis.", "Only its likeliest places were calculated, so a lower one may have been missed. Only the nearest neighbours are listed, so longer bonds may be left out. In such a compound of Bi, HSE06's gap may be too wide as well as too narrow, and the levels' depths err with it. The edges' error also passes into the formation energies of charged states, and of those with a shallow or localised carrier.", "The remaining notes are on the crystal's structure and ground state.", "With spin–orbit coupling a gap in r²SCAN is usually too narrow, so it needn't be nearer the real one than the gap without."], "caution": "Some of these results are doubtful; see the notes after them.", "structure": {"cell": {"a": 6.643, "b": 7.032, "c": 7.62, "alpha": 73.5, "beta": 89.24, "gamma": 75.84}, "sites": [["Bi", "2i", 0.2611, 0.543, 0.3678], ["Bi", "2i", 0.2647, 0.4962, 0.8777], ["Bi", "2i", 0.4883, 0.009, 0.2557], ["Sb", "1a", 0, 0, 0], ["Sb", "1b", 0, 0, 0.5], ["O", "2i", 0.0942, 0.9279, 0.2687], ["O", "2i", 0.1118, 0.7026, 0.6189], ["O", "2i", 0.1141, 0.7017, 0.0355], ["O", "2i", 0.2738, 0.0576, 0.524], ["O", "2i", 0.2741, 0.0499, 0.9424], ["O", "2i", 0.4703, 0.3775, 0.1839], ["O", "2i", 0.4722, 0.3381, 0.6371]], "relaxed_in": "r²SCAN", "starting_structure": "a measured one from the Crystallography Open Database"}, "values": {"host_band_gap_eV": 3.53, "stable_charges": null, "transition_levels": [{"charges": "+3/+1", "above_valence_band_eV": 2.43, "below_conduction_band_eV": 1.1}], "formation_energy_with_fermi_level_at_valence_band_top_eV": {"+3": -3.25, "+1": 1.61}, "formation_energy_with_fermi_level_in_mid_gap_eV": 2.04, "growth_for_these_energies": {"favours_the_defect": "most", "chemical_potentials_from_elements_at_0_K_eV": {"Sb": -0.34}, "in_equilibrium_with": ["elemental Bi", "solid BiSbO₄ from the Materials Project"]}, "opposite_growth": {"chemical_potentials_from_elements_at_0_K_eV": {"Sb": -3.28}, "in_equilibrium_with": ["O₂ gas at 1000 K and 1 bar", "solid Bi₂O₃ from the Materials Project"], "adds_to_formation_energy_eV": 2.94}}, "ground_state": {"method": "r²SCAN", "program": "our DFT code", "energy_above_hull_meV_per_atom": 0, "magnetic_order": "none"}, "notes_on_the_results": {"notes": ["Aligned by the mean electrostatic potential, HSE06's valence-band top lies 0.51 eV below r²SCAN's, and its conduction-band bottom 0.22 eV above r²SCAN's, whose gap is 2.80 eV with the supercell's settings. These values leave out spin–orbit coupling, which narrows the ground state's gap by 0.25 eV. Unless it is said below, a deep level stays put while those edges move, so its depth changes by that edge's shift.", "The level (+3/+1) takes more than one electron at once (negative U), and there the charge +2 lies 0.11 eV higher with its electron self-trapped (and its self-interaction taken out). It isn't known whether the defect can turn negative.", "At a charge of +3, it has 4 O at 1.98 to 2.24 Å. At a charge of +1, it has 3 O at 2.02 to 2.15 Å, and one Bi atom has moved 1.5 Å away from it.", "From its element at 0 K, whatever else that would form, it costs 0.34 eV less.", "The following capture's numbers are only for information, and aren't settled, since one of its two states is never stable. At a charge of +2 the defect can capture a hole from the valence-band top, which frees 2.54 eV. The atoms then move, by 6.6 amu^½ Å in mass-weighted distance, and give 1.08 eV to phonons, so the emission peaks at 1.46 eV. Of that relaxation, 0.21 eV is the correction for the cell's size, mostly for the ions' polarisation beyond it. The motion and its forces are only those within the cell. By the forces that set off that motion, the phonons' mean energy is 39 meV, and so the Huang–Rhys factor is 28. That makes the band 0.48 eV wide at half its height in the cold, and 0.60 eV at 300 K. The two states' parabolas cross 0.49 eV up, which is the classical barrier to capture without light. Any error in HSE06's gap passes into these energies. This capture is at the level (+3/+2), 2.54 eV above the valence-band top and 0.99 eV below the conduction-band bottom. That isn't among the levels above, since the state at a charge of +2 misses being stable by 0.11 eV where it comes nearest. In that state the electron traps itself. 49% of its orbital is on one Bi, with 8% on one O nearby. The Bi's 7 bonds to O, of 2.30 to 2.59 Å, change by between −0.07 and +0.44 Å. The Bi moves 0.30 Å relative to those neighbours. Another bond of 2.21 Å, between one O and one Sb, lengthens by 0.18 Å.", "The search stops at a charge of +3, though the defect has more electrons to lose. So a level may be missing, and the formation energy too high where the Fermi level is low.", "These further numbers aren't settled. With a calculated band mass of 0.77 free-electron masses, a hydrogen-like model would bind the electron at a charge of 0 by under 0.01 eV.", "A separate search, for the crystal's doping limits, found this defect lower, with a formation energy at the valence-band top of −4.83 eV at a charge of +5. So which charges are stable isn't settled, nor is any level or energy that this undercuts. No charge more negative than +1 was calculated. The defect may rearrange again to take more carriers, so which of those are stable isn't known.", "These numbers aren't settled, and are only for information. The charges that came out stable are +3, +1 and 0. With the Fermi level at the valence-band top, the formation energy came out at 5.13 eV or less at a charge of 0. A bound isn't a run's energy, but that of the next charge with a weakly bound carrier added.", "With the Fermi level at the valence-band top, the formation energy is −0.71 eV at a charge of +2. By these runs that charge is never stable.", "O₂ is taken as no richer than at 1000 K and 1 bar, and all else is at 0 K. With the Fermi level less than 1.08 eV above the valence-band top its energy is below zero, so it would form until it had pushed the Fermi level back.", "The remaining notes are on the crystal's structure and ground state.", "Without spin–orbit coupling, a wide gap in r²SCAN of an oxide of Bi is typically within about 10% of the measured edge of absorption."], "on_the_method": {"known_error": "This sort of defect wasn't checked systematically, but donors' levels deeper than 0.1 eV were 0.4 eV from measured ones on average, and anion vacancies' 0.6 eV; formation energies were 0.5 eV off for Schottky and Frenkel pairs, nearly all in halides, and a like calculation of neutral oxygen vacancies was 0.8 eV off."}}, "run_times": {"this_property": ["Our DFT code, r²SCAN single point (22 atoms, 36 k-points): 13 s on 4 vCPUs (Intel Xeon 6975P-C).", "Our DFT code, HSE06 single point with band energies (22 atoms, 36 k-points, bands at 3 k-points): 4.4 min on 16 vCPUs (AMD EPYC).", "Our DFT code, r²SCAN single point with band energies (22 atoms, 60 k-points, bands at 4 k-points): 10 s on 16 vCPUs (AMD EPYC).", "Our DFT code, r²SCAN DFPT Γ-point phonons, permittivity and Born charges with their ground state (22 atoms, 48 k-points, further k-points of its own for the field's response): 2.1 min on 16 vCPUs (AMD EPYC).", "pydefect, finite-size charge corrections, 22 runs: 2 to 6 s each on 4 vCPUs (AMD EPYC), summing to 64 s.", "Its runs, timed or not, include those on the perfect crystal, and any on an element, but not those behind its hull of competing phases."]}}